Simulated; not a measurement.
{"formula": "RuSbS", "space_group": "P2_1/c", "property": "Bader charges", "method": {"name": "r²SCAN, with Bader's analysis of the density", "program": "our DFT code", "known_error": "In our tests on over 100 crystals, our DFT code's and VASP's mean charges of an element differed by 0.01 e in the median, and by about 0.3 e at most, in perchlorates, where our DFT code's match a calculation with all the electrons."}, "notes": ["A Bader charge is not an oxidation state: in a salt it's usually smaller, and in an alloy it also counts how the atoms share the space.", "Our own script averages the atoms' charges, and gives any maximum of the density on a bond between two like atoms of a non-metal or metalloid to those atoms.", "The values leave out spin–orbit coupling."], "caution": "The crystal's structure or ground state is in some doubt; see the notes after the results.", "structure": {"cell": {"a": 6.22, "b": 6.159, "c": 6.232, "beta": 111.59}, "sites": [["Ru", "4e", 0.2041, 0.0124, 0.1974], ["Sb", "4e", 0.3505, 0.6288, 0.1291], ["S", "4e", 0.1471, 0.1322, 0.8203]], "relaxed_in": "r²SCAN", "starting_structure": "a calculated one from the Materials Project"}, "values": {"mean_charges_e": {"Ru": 0.11, "Sb": 0.52, "S": -0.62}, "mean_basin_volumes_Å3": {"Ru": 15.9, "Sb": 21.4, "S": 18.2}}, "ground_state": {"method": "r²SCAN", "program": "our DFT code", "energy_above_hull_meV_per_atom": 0, "magnetic_order": "none"}, "notes_on_the_results": {"notes": ["The remaining notes are on the crystal's structure and ground state.", "Without spin–orbit coupling, a narrow gap in r²SCAN of a compound of Sb, Te, Hg or Tl can be too wide as well as too narrow."]}, "run_times": {"this_property": ["Our DFT code, r²SCAN single point with Bader charges (12 atoms, 180 k-points): 22 s on 4 vCPUs (AMD EPYC)."]}}